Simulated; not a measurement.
{"formula": "PtRu2(NH3)10Cl10", "space_group": "C2/m", "property": "orbital make-up of the electronic states", "method": {"name": "r²SCAN+rVV10, with Löwdin's projections of the states", "program": "our DFT code", "known_error": "In our tests on 61 crystals, our DFT code and VASP agreed within 0.05 eV on a centre and 1 point on a share nine times in ten, but another choice of orbitals often changes a share by 10 to 60% of itself, and typically moves a centre by 0.1 eV, or by 0.3 for an early metal's d and 0.7 for a metal's p."}, "notes": ["Our DFT code projects the states on free atoms' orbitals, made orthogonal by Löwdin's method, and our own script averages over energy, so counts and shares are approximate.", "A shell's centre is the mean energy of the middle 80% of its filled states, over all its element's atoms, and its marks are the means around their 10% and 90% points. Its count includes its share of the bonds, so a formally empty shell has one too.", "What a shell has below the lowest energy that is counted, as in the 2s bands of N, O and F, is left out, so its count can be short.", "Energies are from the valence-band top, and states are counted down to −12 eV. A shell may have gaps between its marks, so its centre is a mean and needn't be a level. Weight in a distant band can pull a mark far out, and the centre too.", "The shares of the highest filled and the lowest empty state are means over any states that are degenerate with them. Those within 0.3 eV can differ, since a flatter band nearby can outweigh that state.", "The rest of the states lies in shells that aren't named, such as most elements' outer s, or in no orbital, as between the atoms. Most metals' empty p shells aren't projected on, so their neighbours' counts and shares take in part of that weight.", "These states are calculated without spin–orbit coupling, which would split Pt 5d.", "The remaining notes are on the crystal's structure and ground state.", "Without a U, the gap in r²SCAN+rVV10 of a compound with moments on an open d shell can be several times too narrow.", "The magnetic orders were compared without spin–orbit coupling, which is strong on Ru, and can change which is lowest.", "r²SCAN+rVV10 can choose the wrong magnetic order, or give one to a crystal that really has none."], "caution": "The crystal's structure or ground state is in some doubt; see the notes after the results.", "values": {"filled_shells": {"Pt 5d": {"electrons_per_atom": 8.0, "centre_eV": -4.99, "lower_mark_eV": -6.6, "upper_mark_eV": -2.0}, "Ru 4d": {"electrons_per_atom": 6.5, "centre_eV": -1.97, "lower_mark_eV": -6.0, "upper_mark_eV": -0.2}, "N 2p": {"electrons_per_atom": 4.3, "centre_eV": -6.84, "lower_mark_eV": -8.6, "upper_mark_eV": -3.7}, "H 1s": {"electrons_per_atom": 0.5, "centre_eV": -7.92, "lower_mark_eV": -8.7, "upper_mark_eV": -5.6}, "Cl 3p": {"electrons_per_atom": 5.5, "centre_eV": -3.05, "lower_mark_eV": -5.6, "upper_mark_eV": -2.0}}, "shares_within_0.3_eV_of_the_valence_band_top_percent": {"Ru 4d": 83, "Cl 3p": 12, "H 1s": 3, "N 2p": 1, "the rest": 1}, "shares_within_0.3_eV_of_the_conduction_band_bottom_percent": {"Cl 3p": 45, "Pt 5d": 36, "Ru 4d": 12, "H 1s": 1, "the rest": 6}, "shares_of_the_highest_filled_state_percent": {"Ru 4d": 78, "Cl 3p": 18, "H 1s": 2, "N 2p": 1, "the rest": 1}, "shares_of_the_lowest_empty_state_percent": {"Cl 3p": 49, "Pt 5d": 43, "the rest": 8}, "other_spins_edge_below_the_valence_band_top_eV": 0.4, "other_spins_edge_above_the_conduction_band_bottom_eV": 0.0, "top_and_bottom_have_opposite_spins": true}, "structure": {"cell": {"a": 11.037, "b": 7.915, "c": 13.287, "beta": 99.38}, "sites": [["Pt", "2a", 0, 0, 0], ["Ru", "4i", 0.3265, 0, 0.6985], ["N", "4i", 0.5019, 0, 0.7873], ["N", "8j", 0.1135, 0.3088, 0.394], ["N", "8j", 0.2348, 0.3122, 0.2084], ["H", "4i", 0.4339, 0, 0.2611], ["H", "8j", 0.0186, 0.3973, 0.8339], ["H", "8j", 0.0216, 0.2829, 0.38], ["H", "8j", 0.1325, 0.344, 0.4691], ["H", "8j", 0.1584, 0.1968, 0.3888], ["H", "8j", 0.182, 0.2964, 0.1385], ["H", "8j", 0.18, 0.1556, 0.8057], ["H", "8j", 0.2577, 0.3031, 0.7567], ["Cl", "4g", 0, 0.2929, 0], ["Cl", "4i", 0.0102, 0, 0.1775], ["Cl", "4i", 0.1318, 0, 0.5983], ["Cl", "4i", 0.2144, 0, 0.0208], ["Cl", "4i", 0.3197, 0, 0.3776]], "relaxed_in": "r²SCAN+rVV10", "starting_structure": "a calculated one from the Materials Cloud three-dimensional crystals database, as copied in the data set Massive Atomic Diversity"}, "ground_state": {"method": "r²SCAN+rVV10", "program": "our DFT code", "energy_above_hull_meV_per_atom": 46, "magnetic_order": "ferromagnetic", "kind_of_order_is_decided_in_this_method": false}, "notes_on_the_results": {"notes": ["The remaining notes are on the crystal's structure and ground state.", "The magnetic order is undecided, since the lowest states are too close to rank with confidence.", "The gap depends on the order: in r²SCAN+rVV10 and on the same k-points, another state, with opposed spins and no net moment, has a gap that is 0.05 eV wider."]}, "run_times": {"this_property": ["Our DFT code, r²SCAN+rVV10 single point with density of states (53 atoms, 75 k-points, 405-point k-mesh for the density of states, spin-polarised): 4.3 min on 16 vCPUs (Intel Xeon)."]}}